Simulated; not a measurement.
{"subject": "A step of wet etching: the Ge–Si bond of GeH(OH)₂–SiH₃, attacked in water by water, helped by H₃PO₄, with 3 further water molecules", "context": "The cluster is a free molecule that stands for one site of SiGe, with no lattice to hold it. The etchant is met in hot phosphoric acid. Clusters and etchants are crossed systematically, so this needn't be a workable etch, and one step's rate isn't a film's etch rate.", "cluster_smiles": "[OH][GeH:1]([OH])[SiH3:2]", "etchant_smiles": "[OH2:3].OP(O)(O)=O", "numbered_atoms": "1 is the centre, 2 leaves it, and 3 or an atom like it attacks. Protons on N, O, S and halogens are free to move, so the names are of the starting forms.", "total_charge": 0, "method": {"search": "A learned potential (OrbMol-v2), with a correction for the solvent that we fitted to DFT, searched at random for the complexes, intermediates and saddles, with protons passing directly or by way of the other molecules. It kept only paths on which the named etchant breaks the named bond, though a water may bind the centre too, and which leave the cluster's other bonds whole. So an attack by another of the molecules, on another bond or on a capping group may be faster. Most of that search ran on a quicker network that we taught to copy the potential, which then refined the lowest. All structures are closed shells, so no path by way of radicals, or of the solid's own electrons and holes, was searched.", "structures_and_vibrations": "B3LYP-D4 in PySCF, in a C-PCM continuum of water with SMD's radii (but at least 2 Å for metals), then converged the lowest candidates, followed each saddle downhill to both its ends by relaxations in short steps, and gave the vibrations, by differences of its forces. Its basis is def2-SVP on H to F, and def2-TZVP on heavier atoms without the main groups' f functions, with diffuse functions on N, chalcogens and halogens. Every structure, vibration and energy here is from DFT or beyond. ", "energies": "Final energies are single points by PySCF, in the def2-TZVPD basis with density fitting, in SMD's continuum of water at 25 °C, with SMD18's radii for Br and I and at least 2 Å for each metal. Elements past Kr have def2's scalar-relativistic core potentials, and there is no other relativity, no spin–orbit coupling and no counterpoise correction. The second continuum is C-PCM, with 1.2 times the van der Waals radii (1.32 Å for H, and at least 2.4 Å for metals) and no surface tensions. The values in a vacuum are on the same structures. There most ions with two or more negative charges don't bind their last electrons, which only the basis holds in. CCSD(T) is a composite estimate of its basis limit in a vacuum, with ωB97M-V's solvation energy added: Hartree–Fock in quadruple zeta, MP2's correlation extrapolated from triple and quadruple zeta (both by PySCF), and Psi4's DLPNO-CCSD(T) less its local MP2 in triple zeta, with its normal cut-offs, but for a tight one on pairs and looser ones on triples. The bases are jun-cc-pV(n+d)Z for H, B to F and Al to Cl, cc-pwCVnZ for the d block, and aug-cc-pwCVnZ less its highest diffuse shell for the heavier p block, with core potentials from Cu on. The d block's outer cores and the heavier p block's d shells are correlated, and other cores are frozen. On 14 small reactions of ours, the local approximation was 0.014 eV (0.6% of their mean size) from canonical CCSD(T) on average, and at most 0.04 eV (3%), and bound every complex a little too weakly.", "charges_and_bond_orders": "Charges, Wiberg's bond orders (both in intrinsic atomic orbitals) and frontier levels are ωB97M-V's in SMD. Atoms are numbered by their lines in that point's own structure, and angles are in degrees.", "free_energies": "A free energy adds to each method's energy the zero-point and thermal terms of a rigid rotor and harmonic oscillator, with Grimme's free-rotor entropy for soft modes, at 1 mol/L. Each state is the lowest arrangement that was found for it, with no symmetry number or entropy of conformers, so values are for one bond. Changes of conformer and of hydrogen bonds, the moves of protons away from an intermediate's centre or within the reactants' and products' complexes, and a metal's uptake of water are all taken to be fast.", "barriers_and_rates": "The barrier is the largest rise in free energy along the path, from the separate reactants, their complex, or any intermediate that is reached before that rise's top. B3LYP-D4, with estimated thermal terms, judges which minima off the path are so reached. But where such a minimum seemed deep enough to raise the barrier, and its way in lay within about 30 kJ/mol of that top, ωB97M-V at 25 °C settles it for all methods. Every method's barrier is along the path that is lowest by ωB97M-V, which needn't be its own lowest. Rates are Eyring's, with no tunnelling or recrossing. The continuum is that of pure water at 25 °C at every temperature, which is a rough stand-in for a hot or concentrated bath, and its own entropy is counted in the energy. Bringing molecules together costs a gas's entropy here, so a barrier from the separate reactants probably grows too fast with temperature, by roughly 15 kJ/mol in 100 K, and these rates give no reliable activation energy."}, "known_errors": "These calculations missed their check against measurements, in every method. On 31 measured rates of molecules in water, ωB97M-V's barriers are 13 kJ/mol (17%) off on average, which is over a hundredfold in rate. It orders 49 of 53 clearly different pairs of molecules' rates rightly, but its differences are about as far off as the measured ones are large. Against 19 etch rates of Si, Ge and their compounds, each taken as one site's barrier, it's 27 kJ/mol (30%) off, and orders only 16 of 21 clear pairs rightly, so it doesn't predict selectivities. Its 22 activation energies are 30 kJ/mol (51%) too low on average. No molecule tested an oxidation, fluoride's attack on Si, or any bond of Si or Ge but Si–O, and nothing tested HfO₂, ZrO₂, a low-k film or any III–V compound but AlN. For bonds of Ge, ωB97M-V rightly makes SiGe slower than Si in TMAH, but with a barrier 40 kJ/mol (46%) too high. That of Ge in H₂O₂ is 57 (83%) too high, which wrongly makes it slower than Si there, though it really etches far faster. Water's own path also runs in such a bath, so a barrier above water's doesn't mean that this etchant slows the step. In our own tests, three new searches in place of the one, with an earlier and less thorough way of following them up, moved 102 barriers by 4 kJ/mol (6%) on average, 13 of them by over 10, and by at most 26. Converging and vibrating the structures again in a triple-zeta basis on every atom moved 21 smaller cases' barriers by 1.2 kJ/mol (1.4%) on average, and by at most 4. The forces leave out the grid's response. Adding it, on a finer grid, moved 34 structures' free energies by 0.3 kJ/mol on average (0.4% of a typical barrier), and by at most 3.", "separate_reactants": {"about": "The zero of every level is the cluster alone at 1 mol/L, and the etchant together with its waters at 1 mol/L, each in the continuum.", "cluster": {"centre": "Ge2", "centre's_charge": 1.02, "centre's_neighbours": [{"atoms": "Ge2–Si4", "group": "SiH₃, which leaves", "length_ang": 2.389, "bond_order": 0.96, "charge": 0.44}, {"atoms": "Ge2–O1", "group": "OH", "length_ang": 1.821, "bond_order": 0.75, "charge": -0.89, "hydrogen_bonds_accepted": 0, "angle_from_the_leaving_atom": 106}, {"atoms": "Ge2–O3", "group": "OH", "length_ang": 1.821, "bond_order": 0.75, "charge": -0.89, "hydrogen_bonds_accepted": 0, "angle_from_the_leaving_atom": 106}, {"atoms": "Ge2–H6", "group": "H", "length_ang": 1.54, "bond_order": 0.91, "charge": -0.11, "angle_from_the_leaving_atom": 122}], "highest_filled_eV": -10.414, "lowest_empty_eV": 0.973}, "etchant_with_its_waters": {"molecules": "H₃PO₄ + 4 H₂O", "highest_filled_eV": -11.133}}, "mechanism": "direct: no adduct of the new group was found to lie on the path", "lowest_path_found": [{"point": "the reactants' complex", "molecules": "H₃PO₄ + GeSiH₆O₂ + 4 H₂O", "free_energy_at_25_C_kJ_per_mol": {"ωB97M-V": 11.9, "PBE0-D3(BJ)": 2.4, "r²SCAN-D4": 2.7, "LC-ωPBE-D3(BJ)": 9.4, "ωB97M-V in C-PCM": 4.9}, "energy_without_thermal_terms_by_ωB97M-V_kJ_per_mol": -46.4, "centre": "Ge2", "centre's_charge": 0.99, "centre's_neighbours": [{"atoms": "Ge2–Si4", "group": "SiH₃, which leaves", "length_ang": 2.399, "bond_order": 0.95, "charge": 0.43}, {"atoms": "Ge2–O1", "group": "OH", "length_ang": 1.825, "bond_order": 0.73, "charge": -0.83, "hydrogen_bonds_accepted": 1, "angle_from_the_leaving_atom": 111}, {"atoms": "Ge2–O3", "group": "OH", "length_ang": 1.825, "bond_order": 0.73, "charge": -0.83, "hydrogen_bonds_accepted": 1, "angle_from_the_leaving_atom": 111}, {"atoms": "Ge2–H15", "group": "H", "length_ang": 1.533, "bond_order": 0.93, "charge": -0.09, "angle_from_the_leaving_atom": 121}], "imaginary_modes_counted_as_real_per_cm": ["67i"]}, {"point": "saddle 1", "what": "Between the two ends of its descents, Ge2–O5 forms, Ge2–Si4 breaks and H20 moves from O5 to O6.", "unstable_mode_per_cm": "103i", "that_mode_mostly_changes": ["Ge2–Si4"], "free_energy_at_25_C_kJ_per_mol": {"ωB97M-V": 163.4, "PBE0-D3(BJ)": 151.6, "r²SCAN-D4": 151.4, "LC-ωPBE-D3(BJ)": 170.5, "ωB97M-V in C-PCM": 170.1}, "energy_without_thermal_terms_by_ωB97M-V_kJ_per_mol": 112.1, "centre": "Ge2", "centre's_charge": 1.45, "centre's_neighbours": [{"atoms": "Ge2–Si4", "group": "SiH₃, which leaves", "length_ang": 3.381, "bond_order": 0.17, "charge": -0.26}, {"atoms": "Ge2–O1", "group": "OH", "length_ang": 1.815, "bond_order": 0.7, "charge": -0.81, "hydrogen_bonds_accepted": 1, "angle_from_the_leaving_atom": 77}, {"atoms": "Ge2–O3", "group": "OH", "length_ang": 1.802, "bond_order": 0.73, "charge": -0.82, "hydrogen_bonds_accepted": 1, "angle_from_the_leaving_atom": 73}, {"atoms": "Ge2–O5", "group": "OH", "length_ang": 1.814, "bond_order": 0.7, "charge": -0.82, "hydrogen_bonds_accepted": 1, "angle_from_the_leaving_atom": 165}, {"atoms": "Ge2–H15", "group": "H", "length_ang": 1.52, "bond_order": 0.89, "charge": -0.07, "angle_from_the_leaving_atom": 84}], "other_changing_bonds": [{"atoms": "O5–H20", "length_ang": 1.569, "bond_order": 0.16}], "other_imaginary_modes_counted_as_real_per_cm": ["37i"]}, {"point": "intermediate 1", "what": "an intermediate with the bond broken and a new group on the centre", "molecules": "H₃PO₄ + GeH₄O₃ + SiH₃⁻ + H₃O⁺ + 2 H₂O", "free_energy_at_25_C_kJ_per_mol": {"ωB97M-V": 151.2, "PBE0-D3(BJ)": 137.8, "r²SCAN-D4": 134.2, "LC-ωPBE-D3(BJ)": 156.9, "ωB97M-V in C-PCM": 162.7}, "energy_without_thermal_terms_by_ωB97M-V_kJ_per_mol": 106.6, "centre": "Ge2", "centre's_charge": 1.52, "centre's_neighbours": [{"atoms": "Ge2–Si4", "group": "SiH₃, which leaves", "length_ang": 4.228, "bond_order": 0, "charge": -0.25}, {"atoms": "Ge2–O1", "group": "OH", "length_ang": 1.799, "bond_order": 0.73, "charge": -0.82, "hydrogen_bonds_accepted": 1, "angle_from_the_leaving_atom": 147}, {"atoms": "Ge2–O3", "group": "OH", "length_ang": 1.778, "bond_order": 0.78, "charge": -0.82, "hydrogen_bonds_accepted": 1, "angle_from_the_leaving_atom": 47}, {"atoms": "Ge2–O5", "group": "OH", "length_ang": 1.805, "bond_order": 0.71, "charge": -0.82, "hydrogen_bonds_accepted": 1, "angle_from_the_leaving_atom": 84}, {"atoms": "Ge2–H15", "group": "H", "length_ang": 1.521, "bond_order": 0.89, "charge": -0.07, "angle_from_the_leaving_atom": 88}], "imaginary_modes_counted_as_real_per_cm": ["31i"]}, {"point": "saddle 2", "what": "Between the two ends of its descents, H21 moves from O5 to O13 and H29 moves from O13 to Si4.", "unstable_mode_per_cm": "1078i", "that_mode_mostly_changes": ["O13–H29", "Si4–H29"], "free_energy_at_25_C_kJ_per_mol": {"ωB97M-V": 165.7, "PBE0-D3(BJ)": 151.1, "r²SCAN-D4": 143.5, "LC-ωPBE-D3(BJ)": 170.4, "ωB97M-V in C-PCM": 180.3}, "energy_without_thermal_terms_by_ωB97M-V_kJ_per_mol": 116.9, "centre": "Ge2", "centre's_charge": 1.51, "centre's_neighbours": [{"atoms": "Ge2–Si4", "group": "SiH₃, which leaves", "length_ang": 5.005, "bond_order": 0, "charge": -0.04}, {"atoms": "Ge2–O1", "group": "OH", "length_ang": 1.775, "bond_order": 0.81, "charge": -0.88, "hydrogen_bonds_accepted": 0, "angle_from_the_leaving_atom": 71}, {"atoms": "Ge2–O3", "group": "OH", "length_ang": 1.806, "bond_order": 0.72, "charge": -0.83, "hydrogen_bonds_accepted": 1, "angle_from_the_leaving_atom": 122}, {"atoms": "Ge2–O11", "group": "OH", "length_ang": 1.81, "bond_order": 0.71, "charge": -0.82, "hydrogen_bonds_accepted": 1, "angle_from_the_leaving_atom": 40}, {"atoms": "Ge2–H15", "group": "H", "length_ang": 1.518, "bond_order": 0.9, "charge": -0.06, "angle_from_the_leaving_atom": 119}], "other_changing_bonds": [{"atoms": "Si4–H29", "length_ang": 1.895, "bond_order": 0.49}, {"atoms": "O5–H21", "length_ang": 1.052, "bond_order": 0.6}, {"atoms": "O13–H21", "length_ang": 1.476, "bond_order": 0.23}, {"atoms": "O13–H29", "length_ang": 1.188, "bond_order": 0.44}]}, {"point": "the products' complex", "molecules": "H₃PO₄ + GeH₄O₃ + SiH₄ + 3 H₂O", "free_energy_at_25_C_kJ_per_mol": {"ωB97M-V": -15.2, "PBE0-D3(BJ)": -6.8, "r²SCAN-D4": -17.1, "LC-ωPBE-D3(BJ)": -12.0, "ωB97M-V in C-PCM": -16.4}, "energy_without_thermal_terms_by_ωB97M-V_kJ_per_mol": -59.4, "centre": "Ge2", "centre's_charge": 1.51, "centre's_neighbours": [{"atoms": "Ge2–Si4", "group": "SiH₄, which leaves", "length_ang": 4.902, "bond_order": 0, "charge": 0.57}, {"atoms": "Ge2–O1", "group": "OH", "length_ang": 1.806, "bond_order": 0.71, "charge": -0.82, "hydrogen_bonds_accepted": 1}, {"atoms": "Ge2–O3", "group": "OH", "length_ang": 1.803, "bond_order": 0.72, "charge": -0.84, "hydrogen_bonds_accepted": 1}, {"atoms": "Ge2–O5", "group": "OH", "length_ang": 1.768, "bond_order": 0.83, "charge": -0.89, "hydrogen_bonds_accepted": 0}, {"atoms": "Ge2–H15", "group": "H", "length_ang": 1.521, "bond_order": 0.9, "charge": -0.08}]}], "barrier": {"at_25_C_kJ_per_mol": {"ωB97M-V": 165.7, "PBE0-D3(BJ)": 151.6, "r²SCAN-D4": 151.4, "LC-ωPBE-D3(BJ)": 170.5, "ωB97M-V in C-PCM": 180.3}, "range_over_the_methods_kJ_per_mol": 28.9, "that_range_as_percent_of_ωB97M-V's_barrier": 17, "by_ωB97M-V_it_runs": "from the separate reactants to saddle 2", "its_parts_by_ωB97M-V_kJ_per_mol": {"energy_in_a_vacuum": 64.2, "the_continuum": 52.7, "zero_point_energy": -9.9, "thermal_enthalpy": -4.7, "minus_T_times_entropy": 63.3}, "the_same_rise_by_the_structures'_B3LYP-D4_kJ_per_mol": 164.5}, "rates": [{"celsius": 25, "barrier_by_ωB97M-V_kJ_per_mol": 165.7, "log10_of_the_rate_per_second_with_1_mol_per_L_of_etchant": {"ωB97M-V": -16.2, "PBE0-D3(BJ)": -13.8, "r²SCAN-D4": -13.7, "LC-ωPBE-D3(BJ)": -17.1, "ωB97M-V in C-PCM": -18.8}, "log10_of_the_dilute_rate_constant_from_the_separate_reactants_by_ωB97M-V_L_per_mol_s": -16.2}, {"celsius": 80, "barrier_by_ωB97M-V_kJ_per_mol": 177.7, "log10_of_the_rate_per_second_with_1_mol_per_L_of_etchant": {"ωB97M-V": -13.4, "PBE0-D3(BJ)": -11.3, "r²SCAN-D4": -11.1, "LC-ωPBE-D3(BJ)": -14.1, "ωB97M-V in C-PCM": -15.6}}, {"celsius": 160, "barrier_by_ωB97M-V_kJ_per_mol": 195.2, "log10_of_the_rate_per_second_with_1_mol_per_L_of_etchant": {"ωB97M-V": -10.6, "PBE0-D3(BJ)": -8.8, "r²SCAN-D4": -8.5, "LC-ωPBE-D3(BJ)": -11.2, "ωB97M-V in C-PCM": -12.3}}], "other_minima": [{"point": "intermediate 2", "what": "an adduct", "molecules": "GeSiH₉PO₆ + 4 H₂O", "free_energy_at_25_C_kJ_per_mol": {"ωB97M-V": 25.3, "PBE0-D3(BJ)": 26.4, "r²SCAN-D4": 23.4, "LC-ωPBE-D3(BJ)": 27.1, "ωB97M-V in C-PCM": 29.5}, "energy_without_thermal_terms_by_ωB97M-V_kJ_per_mol": -44.8, "centre": "Ge2", "centre's_charge": 0.96, "centre's_neighbours": [{"atoms": "Ge2–Si4", "group": "SiH₃, which leaves", "length_ang": 2.392, "bond_order": 0.94, "charge": 0.46}, {"atoms": "Ge2–O1", "group": "OH₂", "length_ang": 2.045, "bond_order": 0.43, "charge": -0.71, "hydrogen_bonds_accepted": 0, "angle_from_the_leaving_atom": 97}, {"atoms": "Ge2–O3", "group": "OH₂", "length_ang": 2.206, "bond_order": 0.3, "charge": -0.72, "hydrogen_bonds_accepted": 0, "angle_from_the_leaving_atom": 86}, {"atoms": "Ge2–O6", "group": "O(P)", "length_ang": 1.825, "bond_order": 0.68, "charge": -0.94, "hydrogen_bonds_accepted": 0, "angle_from_the_leaving_atom": 121}, {"atoms": "Ge2–H15", "group": "H", "length_ang": 1.524, "bond_order": 0.93, "charge": -0.07, "angle_from_the_leaving_atom": 129}]}], "net_reaction": {"about": "That bond's reaction with the neutral reagent, between separate molecules in the continuum with no explicit water, each at 1 mol/L but for water, which is pure. Against eight measured equilibria, ωB97M-V's net reactions are 28 kJ/mol (109%) too favourable for the four in which HF replaces a borate's OH, and 6 (47%) off on average for the rest.", "smiles": "O + [OH][GeH]([OH])[SiH3] >> [OH][GeH]([OH])[OH] + [SiH4]", "free_energy_at_25_C_kJ_per_mol": {"ωB97M-V": -41.2, "PBE0-D3(BJ)": -27.7, "r²SCAN-D4": -39.7, "LC-ωPBE-D3(BJ)": -33.9, "CCSD(T)": -36.7, "ωB97M-V in C-PCM": -42.2}, "energy_without_thermal_terms_by_ωB97M-V_kJ_per_mol": -25.4}, "other_saddles_or_held_points": {"about": "These are the structures' own B3LYP-D4 energies, with no thermal terms, above the reactants' complex. None is on the paths above.", "list": [{"between": ["intermediate 2", "a side reaction's product"], "is_a_saddle": true, "energy_kJ_per_mol": 23.1, "changing_bonds_ang": ["O–H 1.29", "Ge–O 2.63", "O–H 1.49", "O–H 1.04", "O–H 1.14"]}, {"between": ["the reactants' complex", "an adduct"], "is_a_saddle": true, "energy_kJ_per_mol": 75.8, "changing_bonds_ang": ["Ge–O 2.27", "O–H 0.98", "P–O 1.50", "P–O 1.60"]}, {"between": ["the reactants' complex", "an adduct"], "is_a_saddle": true, "energy_kJ_per_mol": 96.0, "changing_bonds_ang": ["Ge–O 2.08", "O–H 1.05", "O–H 1.48", "O–H 1.19", "O–H 1.24"]}, {"between": ["the reactants' complex", "an adduct"], "is_a_saddle": true, "energy_kJ_per_mol": 101.4, "changing_bonds_ang": ["Ge–O 2.77"]}, {"between": ["the reactants' complex", "intermediate 2"], "is_a_saddle": true, "energy_kJ_per_mol": 104.2, "changing_bonds_ang": ["Ge–O 2.37", "O–H 1.75"]}, {"between": ["the reactants' complex", "the products' complex"], "is_a_saddle": true, "energy_kJ_per_mol": 177.7, "changing_bonds_ang": ["Ge–Si 3.41", "Si–H 2.42", "O–H 1.53", "O–H 1.02"]}, {"between": ["intermediate 1", "an adduct"], "is_a_saddle": true, "energy_kJ_per_mol": 190.3, "changing_bonds_ang": ["Ge–Si 3.33"]}]}, "starts_in_the_search": 8323, "series": ["Ge–SiH₃, with H or OH on the centre, in which what changes is the number of OH groups on the centre", "GeH(OH)₂–SiH₃ with each etchant"], "structures_ang": {"the separate cluster": ["O 0.679 1.794 0.522", "Ge 0.283 0.341 -0.503", "O 1.785 -0.688 -0.559", "Si -1.330 -0.910 0.736", "H 1.128 2.487 0.011", "H -0.002 0.835 -1.933", "H 2.411 -0.379 -1.233", "H -2.564 -0.099 0.873", "H -1.626 -2.170 0.012", "H -0.765 -1.211 2.075"], "the reactants' complex": ["O 1.598 -0.906 0.007", "Ge 1.972 0.781 -0.581", "O 0.433 1.733 -0.346", "Si 2.612 0.752 -2.893", "O -1.207 1.430 -2.451", "O -0.962 1.190 1.728", "P -1.289 -0.329 1.964", "O 0.077 -1.101 2.053", "O -2.243 -0.903 0.974", "O -1.895 -0.399 3.404", "O -0.464 0.598 5.335", "O -1.925 -1.086 -1.682", "O 0.466 -2.372 -1.940", "H 1.207 -1.486 -0.705", "H 2.912 1.339 0.494", "H -0.183 1.669 -1.128", "H 3.845 -0.062 -3.023", "H 2.871 2.147 -3.323", "H 1.515 0.159 -3.691", "H -1.325 -0.010 4.148", "H -1.981 2.014 -2.418", "H -0.403 1.409 0.892", "H 0.688 -1.029 1.228", "H -2.070 -1.026 -0.699", "H 0.420 0.196 5.355", "H -0.300 1.543 5.184", "H -2.729 -1.486 -2.047", "H -1.553 0.528 -2.237", "H 0.361 -3.305 -1.700", "H -0.447 -1.989 -1.900"], "saddle 1": ["O -2.022 1.402 0.892", "Ge -2.071 -0.413 0.894", "O -0.438 -1.175 0.869", "Si -0.596 0.283 3.856", "O -2.430 -0.729 -0.856", "O -0.586 -0.822 -2.667", "P 0.738 -0.059 -2.308", "O 1.307 -0.687 -0.985", "O 0.569 1.425 -2.225", "O 1.753 -0.418 -3.432", "O 0.176 2.490 0.037", "O 1.989 1.525 1.586", "O 2.225 -2.915 -3.880", "H -2.163 1.766 1.784", "H -3.163 -1.004 1.771", "H -0.103 -1.011 1.786", "H -1.518 1.478 4.078", "H -0.637 -0.286 5.264", "H 0.720 1.056 3.996", "H -1.328 -0.768 -1.972", "H -3.283 -0.372 -1.151", "H 1.422 -3.377 -4.171", "H 0.629 -0.855 -0.246", "H 0.346 2.080 -0.897", "H -0.700 2.093 0.365", "H 0.906 2.124 0.658", "H 1.562 1.271 2.429", "H 2.271 0.685 1.187", "H 1.927 -1.411 -3.593", "H 2.498 -3.376 -3.070"], "intermediate 1": ["O -2.411 -1.255 -0.880", "Ge -2.282 -0.495 0.745", "O -0.550 -0.745 1.064", "Si 0.234 0.505 3.992", "O -2.430 1.295 0.571", "O -0.406 -1.291 -2.563", "P 0.682 -0.199 -2.249", "O 1.232 -0.478 -0.803", "O 0.184 1.197 -2.435", "O 1.862 -0.490 -3.219", "O -0.409 2.593 -0.396", "O 1.502 1.923 1.156", "O 3.030 -2.781 -3.066", "H -3.313 -1.282 -1.239", "H -3.273 -1.057 1.753", "H -0.230 -0.288 1.918", "H -1.085 0.207 4.689", "H 1.142 -0.364 4.847", "H 0.527 1.846 4.648", "H -1.210 -1.278 -1.952", "H -3.340 1.632 0.522", "H 2.416 -3.510 -3.252", "H 0.532 -0.576 -0.071", "H 0.355 2.374 0.268", "H -0.177 2.067 -1.250", "H -1.241 2.150 -0.022", "H 1.091 1.424 1.915", "H 1.918 1.228 0.616", "H 2.307 -1.407 -3.149", "H 3.343 -2.946 -2.161"], "saddle 2": ["O 0.523 1.623 2.825", "Ge 1.653 2.523 1.793", "O 0.617 3.769 0.994", "Si 1.639 -2.277 0.378", "O -2.366 -1.872 -1.420", "O 0.014 0.901 -1.165", "P -1.384 1.262 -0.542", "O -1.419 0.680 0.920", "O -2.470 0.760 -1.426", "O -1.465 2.815 -0.345", "O 2.078 1.487 0.371", "O -0.299 -2.502 -2.844", "O -1.365 -1.861 0.887", "H -0.208 1.252 2.284", "H 2.840 3.064 2.570", "H 1.120 4.426 0.484", "H 2.584 -1.180 0.836", "H 1.944 -2.248 -1.113", "H 2.448 -3.492 0.776", "H -2.499 -0.875 -1.521", "H -2.009 -1.978 -0.436", "H 0.823 1.114 -0.598", "H -1.420 -0.357 0.984", "H -1.575 -2.117 -2.021", "H 0.482 -2.408 -2.264", "H 2.469 0.627 0.621", "H -0.690 3.225 0.156", "H -0.145 -1.879 -3.573", "H -0.206 -2.093 0.770", "H -1.711 -2.392 1.622"], "the products' complex": ["O -0.788 0.876 2.604", "Ge -1.936 1.851 1.607", "O -0.897 3.238 1.110", "Si -1.874 -3.047 1.408", "O -2.327 0.814 0.230", "O -0.059 -0.130 -0.874", "P 1.108 -0.573 -0.046", "O 0.723 -0.893 1.440", "O 2.262 0.492 -0.059", "O 1.770 -1.912 -0.489", "O 1.521 2.951 -0.098", "O 2.222 -2.103 -3.003", "O 0.203 -0.389 -3.587", "H -0.331 1.393 3.288", "H -3.197 2.284 2.339", "H -1.401 4.010 0.804", "H -0.666 -3.758 1.890", "H -3.026 -3.986 1.435", "H -1.666 -2.580 0.019", "H -1.511 0.446 -0.202", "H -2.171 -1.897 2.294", "H 0.054 -0.208 -2.627", "H 0.150 -0.198 1.901", "H 1.960 1.472 -0.062", "H 0.644 3.068 0.350", "H 2.140 3.511 0.397", "H 3.085 -1.740 -3.259", "H 1.547 -1.463 -3.354", "H 1.995 -1.992 -1.490", "H 0.467 0.463 -3.967"], "intermediate 2": ["O 0.844 0.415 2.345", "Ge 0.441 -1.129 1.066", "O 0.105 -2.822 -0.308", "Si -1.922 -1.189 1.426", "O -2.399 0.240 -2.230", "O 1.161 -0.260 -0.369", "P 0.834 1.151 -1.016", "O 0.845 0.850 -2.597", "O 1.928 2.118 -0.666", "O -0.587 1.550 -0.698", "O 3.109 1.565 1.689", "O -0.776 2.440 1.850", "O -1.015 -2.086 -2.577", "H 0.227 1.208 2.250", "H 1.538 -1.982 1.690", "H -0.300 -2.552 -1.193", "H -2.588 -1.405 0.124", "H -2.158 -2.345 2.325", "H -2.376 0.064 2.064", "H -3.194 0.071 -1.702", "H -0.334 -1.866 -3.231", "H -0.322 3.294 1.926", "H 1.731 0.680 -2.958", "H 0.926 -3.295 -0.518", "H 2.769 1.796 0.782", "H 3.849 0.956 1.541", "H -0.781 2.231 0.880", "H -1.796 0.752 -1.631", "H -1.529 -1.244 -2.454", "H 1.769 0.793 2.189"]}, "run_times": ["search by a learned potential (OrbMol-v2) plus a model of solvation (30 atoms): 950 s on 32 vCPUs (AMD EPYC).", "convergence of saddles, with the descents to their ends, by B3LYP-D4 in C-PCM water, in PySCF, 14 runs (30 atoms): 164 to 1,867 s each on 16 vCPUs (AMD EPYC, Intel Xeon).", "relaxation of the lowest candidates by B3LYP-D4 in C-PCM water, in PySCF, 5 runs (30 atoms): 418 to 1,232 s each on 16 vCPUs (AMD EPYC, Intel Xeon).", "vibrations by B3LYP-D4 in C-PCM water, in PySCF, 7 runs (30 atoms): 962 to 1,614 s each on 32 vCPUs (AMD EPYC, Intel Xeon).", "def2-TZVPD single points in PySCF, in four functionals in SMD water, and in ωB97M-V also in C-PCM and a vacuum, 9 runs (30 atoms): 796 to 1,178 s each on 8 vCPUs (AMD EPYC, Intel Xeon).", "search by a learned potential (OrbMol-v2) plus a model of solvation, 4 runs (3 to 10 atoms): 10 to 291 s each on 4 vCPUs (AMD EPYC).", "relaxation of the lowest candidates by B3LYP-D4 in C-PCM water, in PySCF, 4 runs (3 to 10 atoms): 15 to 110 s each on 4 vCPUs (AMD EPYC).", "vibrations by B3LYP-D4 in C-PCM water, in PySCF, 4 runs (3 to 10 atoms): 7 to 132 s each on 4 vCPUs (AMD EPYC, Intel Xeon).", "search by a learned potential (OrbMol-v2) plus a model of solvation (20 atoms): 636 s on 16 vCPUs (Intel Xeon).", "relaxation of the lowest candidates by B3LYP-D4 in C-PCM water, in PySCF (20 atoms): 182 s on 8 vCPUs (AMD EPYC).", "vibrations by B3LYP-D4 in C-PCM water, in PySCF (20 atoms): 343 s on 16 vCPUs (AMD EPYC).", "def2-TZVPD single points in PySCF, in four functionals in SMD water, and in ωB97M-V also in C-PCM and a vacuum, 5 runs (3 to 20 atoms): 18 to 464 s each on 4 vCPUs (AMD EPYC, Intel Xeon)."]}